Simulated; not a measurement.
{"formula": "Rb3Ag2ZnF9", "space_group": "P-3m1", "property": "band gap", "method": {"name": "HSE06, without phonons or spin–orbit coupling", "program": "dft", "known_error": "We have no test on such magnets, and in our tests on 44 magnetic insulators of 3d metals HSE06 missed the measured gap by 0.7 eV on average."}, "notes": ["Whether the gap is direct is judged in the zone of the magnetic cell, which is twice as large as the crystal's primitive cell and folds its bands.", "The remaining notes are on the crystal's structure and ground state.", "r²SCAN can choose the wrong magnetic order, or give one to a crystal that really has none."], "caution": "The crystal's structure or ground state is in some doubt; see the notes after the results.", "values": {"band_gap_eV": 0.37, "gap_type": "indirect", "least_direct_gap_eV": 0.5, "sizes_of_the_largest_moments_within_atomic_spheres_μB": {"Ag": 0.54, "F": 0.17}}, "structure": {"cell": {"a": 6.039, "c": 7.406}, "sites": [["Rb", "1a", 0, 0, 0], ["Rb", "2d", "1/3", "2/3", 0.3354], ["Ag", "2d", "1/3", "2/3", 0.8253], ["Zn", "1b", 0, 0, 0.5], ["F", "3e", 0.5, 0, 0], ["F", "6i", 0.1575, 0.8425, 0.6568]], "relaxed_in": "r²SCAN", "starting_structure": "a calculated one from the Alexandria database"}, "ground_state": {"method": "r²SCAN", "program": "dft", "energy_above_hull_meV_per_atom": 9, "band_gap_eV": 0.08, "magnetic_order": "antiferromagnetic"}, "notes_on_the_results": {"notes": ["The remaining notes are on the crystal's structure and ground state.", "In its magnetic order, a distortion strains the crystal by up to 0.9% and shifts atoms by up to 0.03 Å, which is averaged out in the structure that is given."]}, "run_times": {"this_property": ["HSE06 single point with band energies, 3 runs (30 atoms, 18 k-points, spin-polarised): from 1.7 min (bands at 5 k-points) to 2.6 min (bands at 11 k-points) on 16 vCPUs (Intel Xeon), summing to 6.7 min.", "PBEsol+U single point, 6 runs (30 atoms, 8 k-points, spin-polarised): 14 to 18 s each on 4 vCPUs (Intel Xeon), summing to 95 s.", "PBEsol+U search for the lowest filling of the orbitals (30 atoms, 8 k-points, spin-polarised, light settings): 42 s on 4 vCPUs (Intel Xeon).", "Together these used 1.9 vCPU-hours."]}}